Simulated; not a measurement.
{"formula": "BaCuScTe2Se", "space_group": "Cmcm", "property": "spin–orbit splittings at the band edges", "method": {"name": "r²SCAN with spin–orbit coupling", "program": "dft", "known_error": "In our tests on 11 semiconductors with no atom heavier than tellurium, r²SCAN's split-off energies were typically 5% under the measured ones (in Carrier and Wei, arXiv:cond-mat/0403409), while its gaps are usually too narrow, and its spin splittings have had only one test against measurement (Sakano et al., arXiv:1205.3005)."}, "notes": ["The bands, and so the gap, were made self-consistent with spin–orbit coupling, with no atom moved.", "The crystal has an inversion, which with time reversal keeps every level twofold, so no band's spins are split.", "Coordinates of k are in the reciprocal axes of the conventional cell.", "The remaining notes are on the crystal's structure and ground state.", "r²SCAN+rVV10 puts Cu's and Ag's filled d levels too high, so such a compound's gap is typically 0.6 to 1.1 eV too narrow, and can close.", "With spin–orbit coupling a gap in r²SCAN+rVV10 is usually too narrow, so it needn't be nearer the real one than the gap without."], "values": {"r²SCAN_gap_without_the_coupling_eV": 0.54, "r²SCAN_gap_with_the_coupling_eV": 0.41, "valence_top_at": "Γ", "conduction_bottom_at": "zone-boundary point k = (0, 1, 0)", "valence_spin_splitting_meV": 0, "valence_spin_splitting_coefficient_α_eV_Å": 0, "conduction_spin_splitting_meV": 0, "conduction_spin_splitting_coefficient_α_eV_Å": 0}, "structure": {"cell": {"a": 4.225, "b": 14.522, "c": 10.556}, "sites": [["Ba", "4c", 0, 0.2656, 0.25], ["Cu", "4c", 0, 0.5277, 0.25], ["Sc", "4a", 0, 0, 0], ["Te", "8f", 0, 0.3652, 0.5535], ["Se", "4c", 0, 0.9393, 0.25]], "relaxed_in": "r²SCAN+rVV10", "starting_structure": "a calculated one from the Open Quantum Materials Database"}, "ground_state": {"method": "r²SCAN+rVV10", "program": "dft", "energy_above_hull_meV_per_atom": 4, "magnetic_order": "none"}, "notes_on_the_results": {"notes": ["Without the coupling, the valence edge at Γ has three levels within 194 meV. With it, the second pair of levels there lies 118 meV lower than the first, and the third 543 meV lower. The closest fit to one threefold level has a split-off energy of 464 meV. That doesn't count as a value, since without the coupling another level lies 581 meV lower, and the coupling here may be strong enough to mingle the two.", "Without the coupling, the conduction edge isn't a threefold level that lies clear of the other bands, so it gets no split-off energy."]}, "run_times": {"this_property": ["r²SCAN single point, 2 runs (12 atoms): 16 s (48 k-points) and 30 s (144 k-points) on 4 vCPUs (AMD EPYC).", "r²SCAN single point with band energies (12 atoms, 96 k-points, bands at 99 k-points): 16 s on 16 vCPUs (AMD EPYC).", "r²SCAN single point with band energies (12 atoms, 96 k-points, bands at 8 k-points): 22 s on 4 vCPUs (AMD EPYC).", "r²SCAN+SOC single point with band energies (12 atoms, 81 k-points, with a search for the band edges over many further k-points): 24 s on 16 vCPUs (AMD EPYC).", "Together these used 15 vCPU-minutes."]}}